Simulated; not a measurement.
{"formula": "CeHfGe2O8", "space_group": "I-4m2", "property": "orbital make-up of the electronic states", "method": {"name": "r²SCAN, with Löwdin's projections of the states", "program": "our DFT code", "known_error": "In our tests on 61 crystals, our DFT code and VASP agreed within 0.05 eV on a centre and 1 point on a share nine times in ten, but another choice of orbitals often changes a share by 10 to 60% of itself, and typically moves a centre by 0.1 eV, or by 0.3 for an early metal's d and 0.7 for a metal's p."}, "notes": ["Our DFT code projects the states on free atoms' orbitals, made orthogonal by Löwdin's method, and our own script averages over energy, so counts and shares are approximate.", "A shell's centre is the mean energy of the middle 80% of its filled states, over all its element's atoms, and its marks are the means around their 10% and 90% points. Its count includes its share of the bonds, so a formally empty shell has one too.", "What a shell has below the lowest energy that is counted, as in the 2s bands of N, O and F, is left out, so its count can be short.", "Energies are from the valence-band top, and states are counted down to −12 eV, or −17 for Ge 4s. A shell may have gaps between its marks, so its centre is a mean and needn't be a level. Weight in a distant band can pull a mark far out, and the centre too.", "The shares of the highest filled and the lowest empty state are means over any states that are degenerate with them. Those within 0.3 eV can differ, since a flatter band nearby can outweigh that state.", "The rest of the states lies in shells that aren't named, such as most elements' outer s, or in no orbital, as between the atoms. Most metals' empty p shells aren't projected on, so their neighbours' counts and shares take in part of that weight.", "The d shell of Ce is wide enough to take in part of the neighbours' states, so its weight in the filled states can be too high.", "These states are calculated without spin–orbit coupling, which would split Ce 4f and Hf 5d.", "The remaining notes are on the crystal's structure and ground state.", "The gap in r²SCAN is typically 20 to 30% too narrow, by our tests.", "With spin–orbit coupling a gap in r²SCAN is usually too narrow, so it needn't be nearer the real one than the gap without."], "structure": {"cell": {"a": 6.88, "c": 6.357}, "sites": [["Ce", "2a", 0, 0, 0], ["Hf", "2c", 0, 0.5, 0.25], ["Ge", "2b", 0, 0, 0.5], ["Ge", "2d", 0, 0.5, 0.75], ["O", "8i", 0.1943, 0, 0.6789], ["O", "8i", 0.3214, 0, 0.0552]], "relaxed_in": "r²SCAN", "starting_structure": "a calculated one from the Alexandria database"}, "values": {"filled_shells": {"Ce 5d": {"electrons_per_atom": 1.4, "centre_eV": -2.86, "lower_mark_eV": -5.3, "upper_mark_eV": -1.1}, "Ce 4f": {"electrons_per_atom": 0.8, "centre_eV": -1.36, "lower_mark_eV": -3.5, "upper_mark_eV": -0.4}, "Hf 5d": {"electrons_per_atom": 1.6, "centre_eV": -3.03, "lower_mark_eV": -5.2, "upper_mark_eV": -1.5}, "Ge 4s": {"electrons_per_atom": 0.5, "centre_eV": -6.67, "lower_mark_eV": -9.2, "upper_mark_eV": -4.9}, "Ge 4p": {"electrons_per_atom": 0.9, "centre_eV": -3.72, "lower_mark_eV": -4.7, "upper_mark_eV": -2.0}, "O 2p": {"electrons_per_atom": 4.9, "centre_eV": -2.04, "lower_mark_eV": -4.9, "upper_mark_eV": -0.5}}, "shares_within_0.3_eV_of_the_valence_band_top_percent": {"O 2p": 93, "Ce 4f": 3, "the rest": 4}, "shares_within_0.3_eV_of_the_conduction_band_bottom_percent": {"Ce 4f": 95, "O 2p": 4, "the rest": 1}, "shares_of_the_highest_filled_state_percent": {"O 2p": 93, "Ce 4f": 3, "the rest": 4}, "shares_of_the_lowest_empty_state_percent": {"Ce 4f": 98, "O 2p": 2}}, "ground_state": {"method": "r²SCAN", "program": "our DFT code", "energy_above_hull_meV_per_atom": 59, "magnetic_order": "none"}, "run_times": {"this_property": ["Our DFT code, r²SCAN single point with density of states (12 atoms, 6×6×6 k-mesh, 12×12×12 k-mesh for the density of states): 13 s on 16 vCPUs (AMD EPYC)."]}}